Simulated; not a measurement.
{"formula": "NaLi2US4", "space_group": "I-4m2", "property": "refractive index and optical absorption", "method": {"name": "r²SCAN by independent particles, moved to HSE06's gap, without excitons, local fields, phonons or spin–orbit coupling", "program": "dft", "known_error": "We have no test on magnets, and in our tests on 54 other crystals with direct gaps over 1.2 eV, it missed the refractive index measured below the gap by 3% on average."}, "notes": ["In a magnet one shift for all transitions is crude, and those within an ion's own shell, which colour many such crystals, are missing. With uranium, spin–orbit coupling could lower the edge by anything from almost nothing to about 1.2 eV, and no value from this spectrum is corrected for that. If p, d or f levels of uranium form a band edge, spin–orbit coupling mixes them, which can brighten a weak or forbidden transition, though not one that parity forbids. r²SCAN misplaces the f levels of uranium, so the transitions from or to them are unreliable.", "Spin–orbit coupling, which is left out, splits a partly filled f shell, and may change the gap and this spectrum markedly.", "The onsets share the error of HSE06's gap. We have no test on such magnets, and in our tests on four magnetic dioxides of actinides HSE06 missed the measured gap by 0.3 eV on average.", "The remaining notes are on the crystal's structure and ground state.", "A partly filled 5f shell has several states in r²SCAN, and a calculation can end in one that is up to 0.1 eV per atom above the lowest, with another gap and another ranking of the magnetic orders.", "The ground state's moments on uranium are the spins alone, without the orbital moments that spin–orbit coupling brings. The real moments on uranium, and their order, may be quite different, or they may vanish.", "r²SCAN puts the filled 5f levels of uranium too high and the empty ones too low, so the real gap may be much wider than r²SCAN's.", "With spin–orbit coupling a gap in r²SCAN is usually too narrow, so it needn't be nearer the real one than the gap without.", "r²SCAN can choose the wrong magnetic order, or give one to a crystal that really has none."], "structure": {"cell": {"a": 5.416, "c": 10.893}, "sites": [["Na", "2a", 0, 0, 0], ["Li", "2b", 0, 0, 0.5], ["Li", "2c", 0, 0.5, 0.25], ["U", "2d", 0, 0.5, 0.75], ["S", "4e", 0, 0, 0.2583], ["S", "4f", 0, 0.5, 0.5204]], "relaxed_in": "r²SCAN", "starting_structure": "a calculated one from the Alexandria database"}, "values": {"refractive_index_at_long_wavelengths": 2.43, "electronic_permittivity": 5.89, "refractive_index_at_589_nm": 2.67, "refractive_index_at_589_nm_by_polarisation": {"across c": 2.63, "along c": 2.74}, "birefringence_at_long_wavelengths": 0.13, "birefringence_at_589_nm": 0.111, "abbe_number": null, "onset_of_direct_absorption_at_1_per_μm_eV": 2.53, "onset_above_band_gap_eV": 0.27, "onset_of_direct_absorption_at_10_per_μm_eV": 2.89, "direct_absorption_at_589_nm_per_μm": 0, "efficiency_of_an_ideal_solar_cell_0.5_μm_thick_by_direct_absorption_percent": 11.4}, "ground_state": {"method": "r²SCAN", "program": "dft", "energy_above_hull_meV_per_atom": 42, "magnetic_order": "antiferromagnetic"}, "notes_on_the_results": {"notes": ["Every transition is moved up by 1.11 eV, which makes the least direct gap 2.26 eV, as in HSE06. That is also its band gap.", "The transition across r²SCAN's least direct gap is forbidden or nearly so: its Kane energy 2|p|²/m is under 0.01 eV. The first transition at that point whose mean Kane energy is 1 eV or more lies 0.61 eV higher.", "The polarisations' onsets lie close together: their spread, from where one reaches 1 per μm to where all do, is 0.08 eV.", "Up to 9 eV, the mean ε₂, smoothed by 0.1 eV, has peaks of 6.2 at 3.1 eV, 5.6 at 5.5 eV, 6.0 at 6.4 eV and 5.8 at 8.2 eV.", "The mean index rises by 0.3569 from 656 to 486 nm, for an Abbe number of 4.7, which doesn't count, since the crystal absorbs at or near those wavelengths.", "Sunlight (AM1.5G) offers 9.6 mA/cm² above the band gap of 2.26 eV, of which a film 500 nm thick on a mirror, with no reflection at its front, absorbs 6.3. With only the radiative loss of a perfect absorber with that gap, a film's efficiency would be 11.4%."]}, "run_times": {"this_property": ["HSE06 single point with band energies, 2 runs (16 atoms, 36 k-points, bands at 3 k-points, spin-polarised): 4.1 to 5.4 min each on 16 vCPUs (Intel Xeon).", "PBEsol+U single point, 2 runs (16 atoms, 8 k-points, spin-polarised): 9 to 10 s each on 4 vCPUs (Intel Xeon).", "PBEsol+U search for the lowest filling of the orbitals (16 atoms, 8 k-points, spin-polarised, light settings): 15 s on 4 vCPUs (Intel Xeon).", "r²SCAN single point with independent-particle optics, 2 runs (16 atoms, 128 k-points, spin-polarised): 44 s (1 k-point for the optics, 47 empty bands) and 11 min (86 empty bands, k·p interpolation between the k-points) on 16 vCPUs (Intel Xeon).", "Together these used 5.6 vCPU-hours."]}}